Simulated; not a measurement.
{"formula": "MnFeGaO4", "space_group": "Imma", "property": "band gap", "method": {"name": "HSE06, without phonons or spin–orbit coupling", "program": "dft", "known_error": "In our tests on 44 magnetic insulators of 3d metals, HSE06 missed the measured gap, mostly an edge of absorption, by 0.7 eV on average, and was usually too wide."}, "notes": ["The remaining notes are on the crystal's structure and ground state.", "r²SCAN+U can choose the wrong magnetic order, or give one to a crystal that really has none."], "values": {"band_gap_eV": 2.24, "gap_type": "direct", "valence_top_at": "Γ", "conduction_bottom_at": "Γ", "least_direct_gap_eV": 2.24, "sizes_of_the_largest_moments_within_atomic_spheres_μB": {"Fe": 4.04, "Mn": 4.01, "O": 0.15}}, "structure": {"cell": {"a": 5.982, "b": 6.015, "c": 8.522}, "sites": [["Mn", "4e", 0, 0.25, 0.6237], ["Fe", "4a", 0, 0, 0], ["Ga", "4c", 0.25, 0.25, 0.25], ["O", "8h", 0, 0.029, 0.2392], ["O", "8i", 0.2278, 0.25, 0.0155]], "relaxed_in": "r²SCAN+U (U = 1.7 eV on Mn and 2.5 eV on Fe)", "starting_structure": "a calculated one from the Materials Project"}, "ground_state": {"method": "r²SCAN+U", "program": "dft", "energy_above_hull_meV_per_atom": 8, "band_gap_eV": 1.5, "magnetic_order": "ferrimagnetic"}, "notes_on_the_results": {"notes": ["Both edges belong to the spin of the positive moments."]}, "run_times": {"this_property": ["HSE06 single point with band energies (14 atoms, 48 k-points, bands at 4 k-points, spin-polarised): 30 s on 16 vCPUs (AMD EPYC)."]}}